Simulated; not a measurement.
{"formula": "K2ScPuO6", "space_group": "Fm-3m", "property": "refractive index and optical absorption", "method": {"name": "r²SCAN by independent particles, moved to HSE06's gap, without excitons, local fields, phonons or spin–orbit coupling", "program": "dft", "known_error": "We have no test on magnets, and in our tests on 54 other crystals with direct gaps over 1.2 eV, it missed the refractive index measured below the gap by 3% on average."}, "notes": ["In a magnet one shift for all transitions is crude, and those within an ion's own shell, which colour many such crystals, are missing. Its magnetic order, with its orbitals, has less symmetry than the given structure, and so adds to any difference between polarisations. Domains, or warmth, would average that part out. With Pu, spin–orbit coupling could lower the edge by anything from almost nothing to about 1.2 eV, and no value from this spectrum is corrected for that. If p, d or f levels of Pu form a band edge, spin–orbit coupling mixes them, which can brighten a weak or forbidden transition, though not one that parity forbids. r²SCAN misplaces the f levels of Pu, so the transitions from or to them are unreliable.", "Spin–orbit coupling, which is left out, splits a partly filled f shell, and may change the gap and this spectrum markedly.", "The onsets share the error of HSE06's gap. We have no test on such magnets, and in our tests on four magnetic dioxides of actinides HSE06 missed the measured gap by 0.3 eV on average.", "The remaining notes are on the crystal's structure and ground state.", "A partly filled 5f shell has several states in r²SCAN, and a calculation can end in one that is up to 0.1 eV per atom above the lowest, with another gap and another ranking of the magnetic orders.", "r²SCAN puts the filled 5f levels of plutonium too high and the empty ones too low, so the real gap may be much wider than r²SCAN's, as it was by 1.5 to 2 eV in our tests of three dioxides.", "With spin–orbit coupling a gap in r²SCAN is usually too narrow, so it needn't be nearer the real one than the gap without.", "r²SCAN can choose the wrong magnetic order, or give one to a crystal that really has none."], "caution": "Some of these results are doubtful; see the notes after them.", "values": {"refractive_index_at_long_wavelengths": 2.24, "electronic_permittivity": 5.03, "refractive_index_at_589_nm": 2.43, "abbe_number": 6.5, "onset_of_direct_absorption_at_1_per_μm_eV": 2.94, "onset_above_band_gap_eV": 0.03, "onset_of_direct_absorption_at_10_per_μm_eV": 2.98, "direct_absorption_at_589_nm_per_μm": 0, "efficiency_of_an_ideal_solar_cell_0.5_μm_thick_by_direct_absorption_percent": 5.3}, "structure": {"cell": {"a": 8.23}, "sites": [["K", "8c", 0.25, 0.25, 0.25], ["Sc", "4a", 0, 0, 0], ["Pu", "4b", 0.5, 0.5, 0.5], ["O", "24e", 0.2566, 0, 0]], "relaxed_in": "r²SCAN", "starting_structure": "a calculated one from the Alexandria database"}, "ground_state": {"method": "r²SCAN", "program": "dft", "energy_above_hull_meV_per_atom": 0, "magnetic_order": "antiferromagnetic"}, "notes_on_the_results": {"notes": ["Every transition is moved up by 1.00 eV, which makes the least direct gap 2.94 eV, as in HSE06. The band gap in HSE06 is 2.90 eV, and without phonons nothing is absorbed between the two.", "The transition across r²SCAN's least direct gap is weak: its Kane energy 2|p|²/m is 0.04 eV, as a mean over polarisations. Several states lie at each end, and the Kane energy is summed over those at one end. The first transition at that point whose mean Kane energy is 1 eV or more lies 0.34 eV higher. But absorption is strong just above that gap, so the transition across the least direct gap doesn't describe the edge.", "The polarisations' onsets lie close together: their spread, from where one reaches 1 per μm to where all do, is 0.01 eV.", "Up to 10 eV, the mean ε₂, smoothed by 0.1 eV, has 8 peaks, of which the lowest in energy and the most prominent are 6.1 at 3.2 eV, 6.9 at 5.9 eV, 8.2 at 7.4 eV and 3.5 at 8.5 eV.", "Sunlight (AM1.5G) offers 2.4 mA/cm² above the band gap of 2.90 eV, of which a film 500 nm thick on a mirror, with no reflection at its front, absorbs 2.2. With only the radiative loss of a perfect absorber with that gap, a film's efficiency would be 5.3%.", "The order of its spins splits polarisations that the given structure makes alike, so the spread of the onsets is unsure, and the birefringence may owe something to that order.", "The remaining notes are on the crystal's structure and ground state.", "The ground state's moments on plutonium are the spins alone, without the orbital moments that spin–orbit coupling brings. The real moments on plutonium, and their order, may be quite different, or they may vanish."]}, "run_times": {"this_property": ["HSE06 single point with band energies, 2 runs (20 atoms, 36 k-points, bands at 5 k-points, spin-polarised): 5.2 to 5.8 min each on 16 vCPUs (Intel Xeon).", "PBEsol+U single point, 2 runs (20 atoms, 16 k-points, spin-polarised): 7 s each on 4 vCPUs (AMD EPYC).", "PBEsol+U search for the lowest filling of the orbitals (20 atoms, 16 k-points, spin-polarised, light settings): 11 s on 4 vCPUs (AMD EPYC).", "r²SCAN single point with independent-particle optics, 2 runs (20 atoms, 256 k-points, spin-polarised): 42 s (1 k-point for the optics, 63 empty bands) and 11 min (94 empty bands, k·p interpolation between the k-points) on 16 vCPUs (Intel Xeon).", "Together these used 6.2 vCPU-hours."]}}